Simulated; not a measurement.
{"formula": "Hg2Cd3SeS4", "space_group": "I-4m2", "property": "point defect", "of": {"defect": "Se vacancy"}, "method": {"name": "HSE06 supercell at one k-point, with the atoms held where r²SCAN+rVV10 left them after a search in PBEsol, and corrected for its size", "program": "VASP 6.6.1, with our DFT code for the band gap and the permittivities, and pydefect 0.10.1 for the correction", "known_error": "Seven anion vacancies' levels were 0.5 eV from measured ones on average."}, "caution": "Some of these results are doubtful; see the notes after them.", "values": {"host_band_gap_eV": 1.04, "stable_charges": [2, 0], "further_charges_may_be_stable": true, "transition_levels": [{"charges": "+2/0", "above_valence_band_eV": 0.83, "below_conduction_band_eV": 0.21}]}, "structure": {"cell": {"a": 4.186, "c": 29.56}, "sites": [["Hg", "4e", 0, 0, 0.1953], ["Cd", "2a", 0, 0, 0], ["Cd", "4e", 0, 0, 0.4029], ["Se", "2c", 0, 0.5, 0.25], ["S", "4f", 0, 0.5, 0.0486], ["S", "4f", 0, 0.5, 0.6455]], "relaxed_in": "r²SCAN+rVV10", "starting_structure": "a calculated one, made by putting other elements into a structure from the Materials Project or the Crystallography Open Database and relaxing it with the learned potential PET-OMat"}, "ground_state": {"method": "r²SCAN+rVV10", "program": "our DFT code", "energy_above_hull_meV_per_atom": 20, "magnetic_order": "none"}, "notes_on_the_results": {"notes": ["Charges from +2 to 0 were calculated, in a supercell of 90 atoms whose images lie 12.6 Å apart. There, at one mean-value k-point, away from Γ, VASP relaxed seven defect structures with PBEsol, and then, with r²SCAN+rVV10, the best at each charge that the defect held. A relaxation stops, often at its first step in the second functional, once it is predicted to gain under 4 meV more in the first or 8 meV in the second, and that gain is counted. One that runs out of steps may have up to 50 meV left. The size correction (after Kumagai and Oba) uses a static permittivity taken as 11.5 to 13.9 by axis. In our DFT code's perturbation theory with r²SCAN a polar vibration is too near zero in frequency to fix the permittivity, and that vibration is taken as real and very soft. That functional gives this crystal a direct gap of only 0.53 eV, so the permittivity is a rough one, from a coarse k-mesh that avoids the points of high symmetry.", "VASP then ran HSE06 on two of the defect's structures and on the perfect cell, with the atoms held. Those are the states that were stable in r²SCAN or might become so, and the hybrid hasn't tested any other charge. The valence-band top is the perfect cell's highest level, moved by r²SCAN's step from its k-point to the true top, and the gap of 1.0 eV is HSE06's by our DFT code. These values leave out spin–orbit coupling, which narrows the ground state's gap by 0.04 eV.", "As the Fermi level rises through the gap, the defect's charge goes from +2 to 0. (+2/0) lies 0.83 eV above the valence-band top and 0.21 eV below the conduction-band bottom. It takes more than one electron at once (negative U), and there the charge +1 lies 0.17 eV higher by a hydrogen-like estimate. No negative state was found to be stable in the gap.", "Counting from the valence-band top, the study from r²SCAN+rVV10's energies, in the same gap, has (+2/0) at 0.56 eV.", "At a charge of +2, its 4 nearest Hg (at first 2.64 Å away) move about 0.55 Å outwards. At a charge of 0, its 4 nearest Hg (at first 2.64 Å away) move by up to 0.3 Å outwards and 0.9 Å inwards.", "No run was made at a negative charge, since the search stops where PBEsol shows no level of the defect's own for more electrons, so such a state isn't ruled out.", "The remaining notes are on the crystal's structure and ground state.", "In r²SCAN+rVV10, a gap as narrow as this crystal's is often half the real one, or less."]}, "run_times": {"this_property": ["Our DFT code, r²SCAN single point, 2 runs (10 atoms): 9 s (49 k-points) and 26 s (243 k-points) on 4 vCPUs (AMD EPYC).", "Our DFT code, r²SCAN single point with band energies, 3 runs (10 atoms): from 12 s (81 k-points, bands at 4 k-points) to 31 s (128 k-points, bands at 74 k-points) on 4 vCPUs (AMD EPYC), summing to 60 s.", "Our DFT code, HSE06 single point with band energies (10 atoms, 81 k-points, bands at 1 k-point): 2.1 min on 16 vCPUs (AMD EPYC).", "Our DFT code, r²SCAN DFPT permittivity and Born charges with their ground state (10 atoms, 49 k-points): 16 min on 4 vCPUs (Intel Xeon Platinum 8375C).", "Our DFT code, r²SCAN DFPT Γ-point phonons with their ground state (10 atoms, 49 k-points): 49 min on 4 vCPUs (AMD EPYC).", "pydefect, finite-size charge corrections, 6 runs: 2 s each on 4 vCPUs, summing to 12 s.", "Its runs, timed or not, include those on the perfect crystal, and the semilocal search for the defect's structures."]}}